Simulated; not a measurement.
{"formula": "CsNa2BO3", "space_group": "Pmmn", "property": "electric field gradients and quadrupole couplings", "method": {"name": "r²SCAN", "program": "dft", "known_error": "In our tests on 74 crystals, 83 quadrupole couplings of various elements lay typically 10% from the measured ones, and within 25% four times in five, though small ones can be far off."}, "notes": ["The gradients are for atoms at rest. Vzz is the tensor's principal value of largest size. A coupling is the size of eQVzz/h, for the isotope's tabulated quadrupole moment Q (Stone, IAEA, INDC(NDS)-0833, 2021). A site's number counts its element's sites in the structure's order.", "The remaining notes are on the crystal's structure and ground state.", "The gap in r²SCAN is typically 20 to 30% too narrow, by our tests."], "structure": {"origin_choice": 2, "cell": {"a": 5.791, "b": 6.227, "c": 5.576}, "sites": [["Cs", "2a", 0.25, 0.25, 0.13], ["Na", "4e", 0.25, 0.5184, 0.6398], ["B", "2b", 0.25, 0.75, 0.2194], ["O", "2b", 0.25, 0.75, 0.9719], ["O", "4f", 0.544, 0.25, 0.6497]], "relaxed_in": "r²SCAN", "starting_structure": "a measured one from the Crystallography Open Database"}, "values": {"sites": {"Cs": {"Vzz_1e21_V_per_m2": -14.6, "asymmetry": 0.05, "isotope": "133Cs", "quadrupole_coupling_size_MHz": 1.21, "highest_NQR_line_MHz": 0.259}, "Na": {"Vzz_1e21_V_per_m2": 0.72, "asymmetry": 0.76, "isotope": "23Na", "quadrupole_coupling_size_MHz": 1.81, "highest_NQR_line_MHz": 0.985}, "B": {"Vzz_1e21_V_per_m2": 2.66, "asymmetry": 0.08, "Vzz_axis": "along b", "isotope": "11B", "quadrupole_coupling_size_MHz": 2.61, "highest_NQR_line_MHz": 1.31}, "O1": {"Vzz_1e21_V_per_m2": -7.52, "asymmetry": 0.45, "isotope": "17O", "quadrupole_coupling_size_MHz": 4.65, "highest_NQR_line_MHz": 1.35}, "O2": {"Vzz_1e21_V_per_m2": -6.75, "asymmetry": 0.45, "isotope": "17O", "quadrupole_coupling_size_MHz": 4.18, "highest_NQR_line_MHz": 1.21}}}, "ground_state": {"method": "r²SCAN", "program": "dft", "energy_above_hull_meV_per_atom": 0, "magnetic_order": "none"}, "notes_on_the_results": {"notes": ["By Löwdin's projections, B's p orbital along the axis of Vzz holds 0.60 electrons, and the two across it 0.65 each on average. These counts move charge from anions to cations, so they compare only between sites with like neighbours, and to about 0.03 electron. In our tests an imbalance of under 0.2 electron followed the gradient poorly."]}, "run_times": {"this_property": ["r²SCAN single point with electric field gradients (14 atoms, 200 k-points): 15 s on 4 vCPUs (AMD EPYC).", "r²SCAN single point (14 atoms, 200 k-points): 17 s on 4 vCPUs (AMD EPYC).", "Together these used 2.1 vCPU-minutes."]}}